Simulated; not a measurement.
{"formula": "CaSi2O5", "space_group": "P-1", "property": "point defect", "of": {"defect": "interstitial Ca"}, "method": {"name": "r²SCAN supercell at one k-point, searched from several starting structures in PBEsol, corrected for its size, and set against HSE06's band edges", "program": "VASP 6.6.1, with our DFT code for the band edges and the permittivity, and pydefect 0.10.1 for the correction"}, "notes": ["Charges from +2 to −4 were calculated, in a supercell of 128 atoms whose images lie 10.4 Å apart. There, at one mean-value k-point, away from Γ, VASP relaxed 16 defect structures with PBEsol, and then, with r²SCAN, the best at each charge that the defect held. A relaxation stops, often at its first step in the second functional, once it is predicted to gain under 4 meV more in the first or 8 meV in the second, and that gain is counted. One that runs out of steps may have up to 50 meV left. The size correction (after Kumagai and Oba) uses a static permittivity of 8.5 to 10.2 by axis.", "Only its likeliest places were calculated, so a lower one may have been missed. Only the nearest neighbours are listed, so longer bonds may be left out. HSE06 often makes so wide a gap too narrow, by a few tenths of an eV or, in the widest, by over 2 eV, so levels may lie further from one edge or both than is given, and one just inside the true gap may be missed. The edges' error also passes into the formation energies of charged states, and of those with a shallow or localised carrier.", "The remaining notes are on the crystal's structure and ground state.", "The measured crystal that matches it was made under high pressure, and may be only metastable at normal pressure.", "The gap in r²SCAN is typically 20 to 30% too narrow, by our tests."], "caution": "Some of these results are doubtful; see the notes after them.", "structure": {"cell": {"a": 6.52, "b": 7.243, "c": 7.55, "alpha": 69.52, "beta": 81.62, "gamma": 84.79}, "sites": [["Ca", "2i", 0.113, 0.5291, 0.2134], ["Ca", "2i", 0.318, 0.9587, 0.3202], ["Si", "1a", 0, 0, 0], ["Si", "1h", 0.5, 0.5, 0.5], ["Si", "2i", 0.1581, 0.1841, 0.5785], ["Si", "2i", 0.3, 0.7468, 0.778], ["Si", "2i", 0.3739, 0.3015, 0.93], ["O", "2i", 0.025, 0.8477, 0.2417], ["O", "2i", 0.0696, 0.199, 0.387], ["O", "2i", 0.1204, 0.8054, 0.9339], ["O", "2i", 0.2167, 0.496, 0.9002], ["O", "2i", 0.2496, 0.3998, 0.5386], ["O", "2i", 0.2537, 0.1002, 0.9853], ["O", "2i", 0.3263, 0.9985, 0.6338], ["O", "2i", 0.3846, 0.6893, 0.5809], ["O", "2i", 0.4499, 0.6573, 0.2554], ["O", "2i", 0.4779, 0.2761, 0.1231]], "relaxed_in": "r²SCAN", "starting_structure": "a measured one from the Crystallography Open Database"}, "values": {"host_band_gap_eV": 6.94, "stable_charges": [2, 1, 0], "further_charges_may_be_stable": true, "transition_levels": [{"charges": "+2/+1", "above_valence_band_eV": 4.81, "below_conduction_band_eV": 2.13}, {"charges": "+1/0", "above_valence_band_eV": 5.14, "below_conduction_band_eV": 1.79}], "formation_energy_with_fermi_level_at_valence_band_top_eV": {"+2": -1.39, "+1": 3.42, "0": 8.57}, "formation_energy_with_fermi_level_in_mid_gap_eV": 5.55, "growth_for_these_energies": {"favours_the_defect": "most", "chemical_potentials_from_elements_at_0_K_eV": {"Ca": -2.79}, "in_equilibrium_with": ["the phases into which the crystal would decompose, in its place", "elemental Si", "solid SiO₂ from the Materials Project", "solid CaSiO₃ from the Materials Project"]}, "opposite_growth": {"chemical_potentials_from_elements_at_0_K_eV": {"Ca": -6.22}, "in_equilibrium_with": ["the phases into which the crystal would decompose, in its place", "O₂ gas at 1000 K and 1 bar", "solid SiO₂ from the Materials Project", "solid CaSiO₃ from the Materials Project"], "adds_to_formation_energy_eV": 3.43}, "unpaired_electrons": {"+2": 0, "+1": 1, "0": 0}, "capture_of_a_carrier": {"charge_before": 1, "captures": "hole", "zero_phonon_line_eV": 4.81, "relaxation_energy_eV": 1.83, "mean_phonon_energy_meV": 79, "huang_rhys_factor": 23.2, "classical_barrier_to_nonradiative_capture_eV": 1.21, "emission_peak_if_radiative_eV": 2.98, "emission_width_at_300_K_eV": 0.94}}, "ground_state": {"method": "r²SCAN", "program": "our DFT code", "energy_above_hull_meV_per_atom": 62, "magnetic_order": "none"}, "notes_on_the_results": {"notes": ["Aligned by the mean electrostatic potential, HSE06's valence-band top lies 0.86 eV below r²SCAN's, and its conduction-band bottom 0.22 eV above r²SCAN's, whose gap is 5.85 eV with the supercell's settings. Unless it is said below, a deep level stays put while those edges move, so its depth changes by that edge's shift.", "At a charge of +2, it has 4 O at 2.07 to 2.34 Å. At a charge of +1, with one unpaired electron and 59% of the atoms' spin on one Si and one Ca, it has 5 O at 2.12 to 2.44 Å. At a charge of 0, it has 5 O at 2.14 to 2.59 Å and 1 Si at 2.52 Å. At a charge of −1, with one unpaired electron and 61% of the atoms' spin on two Ca, one Si and one O, it has 6 O at 2.15 to 2.57 Å, and one O atom has moved 1.3 Å away from it. At a charge of −2, it has 6 O at 2.19 to 2.62 Å, and 2 O atoms have moved 1.3 to 1.4 Å off their sites.", "These energies put the crystal 62 meV per atom above its competing phases of other formulas, so it is taken as level with them, which narrows the chemical potentials' range or fixes them. From its element at 0 K, whatever else that would form, it costs 2.79 eV less.", "At a charge of +1 the defect can capture a hole from the valence-band top, which frees 4.81 eV. The atoms then move, by 2.9 amu^½ Å in mass-weighted distance, and give 1.83 eV to phonons, so the emission peaks at 2.98 eV. Of that relaxation, 0.35 eV is the correction for the cell's size, mostly for the ions' polarisation beyond it. The motion and its forces are only those within the cell. By the forces that set off that motion, the phonons' mean energy is 79 meV, and so the Huang–Rhys factor is 23. That makes the band 0.90 eV wide at half its height in the cold, and 0.94 eV at 300 K. The two states' parabolas cross 1.2 eV up, which is the classical barrier to capture without light. Any error in HSE06's gap passes into these energies. Stiff modes rule the phonons' mean energy, so the Huang–Rhys factor is a lower bound. The hole is taken from its band's edge, though by this method it first traps itself in this crystal, by 0.84 eV, which would lower the zero-phonon line by as much. In our tests in GaN, this method's emission peaks were 0.15 to 0.9 eV too low.", "At a charge of −1 or −2 or −3 or −4 the defect has more electrons than its kind usually holds. The extra electrons may be trapped on the host's atoms beside it, and no run shows whether they would be lower if trapped far away.", "A charge more negative than 0 would be unusual for this defect, and isn't counted. Whether a charge more negative than 0 is stable isn't known, since that turns on an energy that this method can't give.", "These numbers aren't settled, and are only for information. With the Fermi level at the valence-band top, the formation energy came out at 14.21 eV at a charge of −1, 20.01 eV at −2, 25.85 eV at −3 and 32.19 eV at −4. Counted from the valence-band top, the runs put the level (0/−1) at 5.64 eV, the level (−1/−2) at 5.80 eV, the level (−2/−3) at 5.84 eV and the level (−3/−4) at 6.34 eV.", "O₂ is taken as no richer than at 1000 K and 1 bar, and all else is at 0 K. With the Fermi level less than 0.69 eV above the valence-band top its energy is below zero, so it would form until it had pushed the Fermi level back. No growth is in equilibrium with so unstable a crystal. Its own atoms' chemical potentials are on average 0.06 eV higher than those that are used, and one element's may be many times that, which would shift the formation energies, but not the levels.", "Another form of this crystal is 1 meV per atom lower, so this one may be unstable to a distortion that this supercell can't hold."], "on_the_method": {"known_error": "This sort of defect wasn't checked systematically, but donors' levels deeper than 0.1 eV were 0.4 eV from measured ones on average, and anion vacancies' 0.6 eV; formation energies were 0.5 eV off for Schottky and Frenkel pairs, nearly all in halides, and a like calculation of neutral oxygen vacancies was 0.8 eV off."}}, "run_times": {"this_property": ["Our DFT code, r²SCAN single point (32 atoms, 36 k-points): 7 s on 16 vCPUs (AMD EPYC).", "Our DFT code, HSE06 single point with band energies (32 atoms, 18 k-points, bands at 2 k-points): 1.8 min on 16 vCPUs (AMD EPYC).", "Our DFT code, r²SCAN single point with band energies (32 atoms, 60 k-points, bands at 4 k-points): 11 s on 16 vCPUs (AMD EPYC).", "Our DFT code, r²SCAN DFPT Γ-point phonons, permittivity and Born charges with their ground state (32 atoms, 36 k-points, further k-points of its own for the field's response): 86 s on 16 vCPUs (AMD EPYC).", "pydefect, finite-size charge corrections, 23 runs: 2 to 3 s each on 4 vCPUs, summing to 52 s.", "Its runs, timed or not, include those on the perfect crystal, and any on an element, but not those behind its hull of competing phases."]}}